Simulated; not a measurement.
{"formula": "Y5Sc4", "space_group": "I4/mmm", "property": "electric field gradients and quadrupole couplings", "method": {"name": "r²SCAN", "program": "dft", "known_error": "In our tests on 74 crystals, none a known magnet or with a U, 83 quadrupole couplings lay typically 10% from the measured ones, but small ones can be far off, and in four salts with nearly degenerate d orbitals Fe's Mössbauer splittings were mostly 1.6 to 3 times too large."}, "notes": ["The gradients are for atoms at rest. Vzz is the tensor's principal value of largest size. A coupling is the size of eQVzz/h, for the isotope's tabulated quadrupole moment Q (Stone, IAEA, INDC(NDS)-0833, 2021). A site's number counts its element's sites in the structure's order.", "The gradients are those of the magnetic state, whose order, uneven filling of the orbitals or slight distortion can give a site a gradient or an asymmetry that the structure's symmetry forbids. Where it makes a site's atoms differ, the largest is given. An NQR line leaves out the hyperfine field of that order, which would split it.", "The remaining notes are on the crystal's structure and ground state.", "r²SCAN can give a metal moments that are too large, or that the real one lacks, and can choose the wrong order."], "caution": "Some of these results are doubtful; see the notes after them.", "structure": {"cell": {"a": 10.417, "c": 4.931}, "sites": [["Y", "2a", 0, 0, 0], ["Y", "8h", 0.3294, 0.3294, 0], ["Sc", "8i", 0.3471, 0, 0]], "relaxed_in": "r²SCAN", "starting_structure": "a calculated one from the Alexandria database"}, "values": {"sites": {"Y1": {"Vzz_1e21_V_per_m2": 2.52, "asymmetry": 0.0}, "Y2": {"Vzz_1e21_V_per_m2": -3.77, "asymmetry": 0.7}, "Sc": {"Vzz_1e21_V_per_m2": -0.36, "asymmetry": 0.91, "Vzz_axis": "along c", "isotope": "45Sc", "quadrupole_coupling_size_MHz": 1.89, "highest_NQR_line_MHz": 0.369}}}, "ground_state": {"method": "r²SCAN", "program": "dft", "energy_above_hull_meV_per_atom": 95, "magnetic_order": "ferrimagnetic", "kind_of_order_is_decided_in_this_method": false}, "notes_on_the_results": {"notes": ["At Y1 and Y2, a coarser mesh of k-points may change the gradient by up to a quarter, or by 0.04 × 10²¹ V/m² where it is small.", "Where the asymmetry is near 1, Vzz's sign and axis say little.", "The remaining notes are on the crystal's structure and ground state.", "Another structure of this formula, one from Alexandria in space group P6_3/mcm, lies 16 meV per atom below the crystal.", "The magnetic order is undecided, since the lowest states are too close to rank with confidence."]}, "run_times": {"this_property": ["r²SCAN single point with electric field gradients, 2 runs (9 atoms, spin-polarised): 37 s (648 k-points) and 89 s (1,536 k-points) on 16 vCPUs (AMD EPYC)."]}}